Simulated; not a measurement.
{"formula": "Cu3PSe4", "space_group": "Pmn2_1", "property": "point defect", "of": {"defect": "F on Se's site", "site": ["Se", "2a", 0, 0.8214, 0.1423]}, "method": {"name": "DD-RSH-CAM supercell at one k-point, with the atoms held where r²SCAN left them after a search in PBEsol, and corrected for its size", "program": "VASP 6.6.1, with our DFT code for the band gap and the permittivities, and pydefect 0.10.1 for the correction", "known_error": "Seventeen donors' levels were 0.19 eV from measured ones on average, but the six deeper than 0.1 eV were 0.4 off and the worst 1.7."}, "notes": ["Those differ slightly, which adds to the error of any difference between the runs, and can by itself fail a check.", "Only the nearest neighbours are listed, so longer bonds may be left out.", "The remaining notes are on the crystal's structure and ground state.", "r²SCAN puts Cu's and Ag's filled d levels too high, so such a compound's gap is typically 0.6 to 1.1 eV too narrow, and can close."], "caution": "Some of these results are doubtful; see the notes after them.", "values": {"host_band_gap_eV": 1.26, "stable_charges": null, "transition_levels": [{"charges": "0/-1", "above_valence_band_eV": null, "below_conduction_band_eV": null}]}, "structure": {"cell": {"a": 7.675, "b": 6.668, "c": 6.377}, "sites": [["Cu", "2a", 0, 0.1539, 0], ["Cu", "4b", 0.2465, 0.3242, 0.4897], ["P", "2a", 0, 0.8275, 0.4989], ["Se", "2a", 0, 0.1453, 0.623], ["Se", "2a", 0, 0.8214, 0.1423], ["Se", "4b", 0.2427, 0.6639, 0.6168]], "relaxed_in": "r²SCAN", "starting_structure": "a measured one from the Crystallography Open Database"}, "ground_state": {"method": "r²SCAN", "program": "our DFT code", "energy_above_hull_meV_per_atom": 0, "magnetic_order": "none"}, "notes_on_the_results": {"notes": ["Charges from +1 to −1 were calculated, in a supercell of 64 atoms whose images lie 12.0 Å apart. There, at one mean-value k-point, away from Γ, VASP relaxed ten defect structures with PBEsol, and then, with r²SCAN, the best at each charge that the defect held. A relaxation stops, often at its first step in the second functional, once it is predicted to gain under 4 meV more in the first or 8 meV in the second, and that gain is counted. One that runs out of steps may have up to 50 meV left. The size correction (after Kumagai and Oba) uses a static permittivity of 12.3 to 13.1 by axis, from our DFT code's perturbation theory with r²SCAN. That functional gives this crystal a direct gap of only 0.34 eV, so the permittivity is a rough one, from a coarse k-mesh that avoids the points of high symmetry. Of three sites it is on the one that is lowest at a charge of +1, by 0.06 and 0.07 eV in PBEsol. Its other charges were started only there, and on another site its levels may differ.", "VASP then ran DD-RSH-CAM on two of the defect's structures and on the perfect cell, with the atoms held. Those are the states that were stable in r²SCAN or might become so, and the hybrid hasn't tested any other charge. The valence-band top is the perfect cell's highest level, moved by r²SCAN's step from its k-point to the true top, and the gap of 1.3 eV is DD-RSH-CAM's by our DFT code. DD-RSH-CAM's share of exact exchange falls from 100% at short range to 8% at long range, which is the inverse of the crystal's electronic permittivity, and is half way between at 0.4 Å. In our tests DD-RSH-CAM gives Cu₂O its measured gap, but makes those of CuCl, CuBr and CuI 0.5 to 0.8 eV too wide.", "As the Fermi level rises through the gap, the defect's charge seems to go from 0 to −1. (0/−1) isn't settled, and came out shallow: no deeper state of its hole was found, and a hydrogen-like model with a calculated band mass of 0.44 free-electron masses binds it by roughly 0.038 eV. No positive state was found to be stable in the gap.", "Counting from the valence-band top, the study from r²SCAN's energies, in HSE06's gap of 1.1 eV, has (0/−1) shallow, about 0.038 eV from the valence-band top by a hydrogen-like model. Not all of that study's levels are settled.", "At a charge of −1, it has 3 Cu at 2.09 Å, where Se had 1 P at 2.27 Å and 3 Cu at 2.39 Å, and lies 0.8 Å off the site.", "In DD-RSH-CAM some of the charge is in a band at a charge of 0, so that state is left out.", "These further numbers aren't settled. A state at a charge of 0 isn't counted, since some of the charge is in a band. If it is counted, then by DD-RSH-CAM's own states, at 0 and −1, (0/−1) lies 0.07 eV above the valence-band top. The energy of so spread a hole depends on the cell. At its one k-point, the perfect crystal's highest filled level lies 0.18 eV below the valence-band top, and the hole gains up to 0.14 eV by exchange with itself.", "The study in r²SCAN has this doubt. By a count of its electrons it could be a donor, but no run at a positive charge gave a state that is counted. r²SCAN's valence band lies above HSE06's, and may cover a donor level. So any level near that band may be wrong, and a positive charge may be stable."]}, "run_times": {"this_property": ["Our DFT code, r²SCAN DFPT permittivity and Born charges with their ground state (16 atoms, 120 k-points, further k-points of its own for the field's response): 3.1 min on 16 vCPUs (AMD EPYC).", "Our DFT code, RPA@r²SCAN dielectric matrix at one q-point with its ground state (16 atoms, 2 k-points, 1,361 empty bands, 150 eV screening cutoff): 35 s on 16 vCPUs (AMD EPYC).", "Our DFT code, DD-RSH-CAM single point (16 atoms, 54 k-points): 4.3 min on 16 vCPUs (AMD EPYC).", "Our DFT code, DD-RSH-CAM's screened stand-in single point with band energies (16 atoms, 54 k-points, bands at 3 k-points): 5.0 min on 16 vCPUs (AMD EPYC).", "Our DFT code, r²SCAN single point (16 atoms, 36 k-points): 10 s on 4 vCPUs (AMD EPYC).", "Our DFT code, HSE06 single point with band energies (16 atoms, 54 k-points, bands at 3 k-points): 4.8 min on 16 vCPUs (AMD EPYC).", "Our DFT code, r²SCAN single point with band energies (16 atoms, 64 k-points, bands at 4 k-points): 28 s on 4 vCPUs (AMD EPYC).", "Our DFT code, r²SCAN DFPT permittivity and Born charges with their ground state (16 atoms, 36 k-points): 5.7 min on 16 vCPUs (AMD EPYC).", "Our DFT code, r²SCAN DFPT Γ-point phonons with their ground state (16 atoms, 36 k-points): 51 min on 16 vCPUs (AMD EPYC).", "pydefect, finite-size charge corrections, 10 runs: 2 to 3 s each on 4 vCPUs (AMD EPYC), summing to 24 s.", "Its runs, timed or not, include those on the perfect crystal, and the semilocal search for the defect's structures."]}}